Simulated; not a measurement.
{"formula": "C15H9BrClN2O3Re", "space_group": "P-1", "property": "effective masses", "method": {"name": "r²SCAN+rVV10 without spin–orbit coupling or phonons, as the bare bands' conductivity masses, averaged over each edge's carriers at 300 K", "program": "The DFT code and BoltzTraP2 26.3.1"}, "notes": ["A carrier's mass is the harmonic mean over directions.", "The distance to the next band is the least at one k-point, among the states within 0.1 eV of the edge.", "A density-of-states mass gives the effective density of states at 300 K, and can lie under the conductivity mass where a band isn't parabolic.", "Spin–orbit coupling on its heavy atoms can change the masses markedly.", "Values are capped at 50 mₑ. A heavier mass is only rough, and the interpolation's noise can make it far too light.", "Coordinates of k are in the reciprocal axes of the conventional cell."], "caution": "The crystal's structure or ground state is in some doubt; see the notes after the results.", "values": {"electron_mass_mₑ": 8.1, "electron_masses_by_direction_mₑ": {"at 17° from [10−1]": 4.1, "at 10° from [101]": 11, "at 8° from the normal to the ac plane": 26}, "electron_density_of_states_mass_mₑ": 5.4, "effective_density_of_conduction_states_at_300_K_per_cm3": 3.1e+20, "conduction_bottom_at": "zone-boundary point k = (0.5, 0.5, 0)", "distance_to_the_next_conduction_band_eV": 0.02, "hole_mass_mₑ": 31, "hole_masses_by_direction_mₑ": {"at 7° from [10−1]": 17, "at 13° from [1−11]": 40, "at 9° from b": "over 50"}, "hole_density_of_states_mass_mₑ": 14, "effective_density_of_valence_states_at_300_K_per_cm3": 1.3e+21, "valence_top_at": "zone-boundary point k = (0, 0.5, 0.5)", "distance_to_the_next_valence_band_eV": 0.0}, "structure": {"cell": {"a": 8.602, "b": 8.731, "c": 10.673, "alpha": 77.02, "beta": 82.77, "gamma": 82.75}, "sites": [["N", "2i", 0.001, 0.3252, 0.302], ["N", "2i", 0.2686, 0.1795, 0.215], ["H", "2i", 0.1234, 0.0345, 0.6673], ["H", "2i", 0.1293, 0.4783, 0.6475], ["H", "2i", 0.1576, 0.9743, 0.244], ["H", "2i", 0.2544, 0.8556, 0.0269], ["H", "2i", 0.3738, 0.8926, 0.5843], ["H", "2i", 0.3728, 0.6097, 0.5736], ["H", "2i", 0.3683, 0.2554, 0.7284], ["H", "2i", 0.3797, 0.8905, 0.334], ["H", "2i", 0.4887, 0.2885, 0.0316], ["Re", "2i", 0.2254, 0.423, 0.2409], ["C", "2i", 0.0013, 0.1713, 0.2964], ["C", "2i", 0.1307, 0.9109, 0.6634], ["C", "2i", 0.132, 0.6005, 0.6524], ["C", "2i", 0.1488, 0.0978, 0.2492], ["C", "2i", 0.1605, 0.6149, 0.2972], ["C", "2i", 0.1717, 0.5224, 0.0717], ["C", "2i", 0.2685, 0.8324, 0.6163], ["C", "2i", 0.2684, 0.6753, 0.6106], ["C", "2i", 0.299, 0.0646, 0.8823], ["C", "2i", 0.336, 0.9109, 0.9492], ["C", "2i", 0.4007, 0.137, 0.7811], ["C", "2i", 0.4162, 0.0979, 0.1839], ["C", "2i", 0.433, 0.4857, 0.1922], ["C", "2i", 0.4573, 0.9448, 0.2525], ["C", "2i", 0.4786, 0.8296, 0.9153], ["O", "2i", 0.1172, 0.7279, 0.3366], ["O", "2i", 0.1416, 0.5909, 0.9702], ["O", "2i", 0.4418, 0.4748, 0.8387], ["Br", "2i", 0.2976, 0.2843, 0.4753], ["Cl", "2i", 0.1227, 0.1703, 0.924]], "relaxed_in": "r²SCAN+rVV10", "starting_structure": "a measured one from the Crystallography Open Database"}, "ground_state": {"method": "r²SCAN+rVV10", "program": "dft", "energy_above_hull_meV_per_atom": 268, "magnetic_order": "none"}, "notes_on_the_results": {"notes": ["Holes, whose edge lies at the zone-boundary point k = (0, 0.5, 0.5): 17.1 mₑ at 7° from [10−1], 39.9 at 13° from [1−11] and 74 at 9° from b, with a harmonic mean of 30.9. Their density-of-states mass, with all bands and valleys, is 13.9 mₑ. At the edge's own wavevector, the next band lies 0.05 eV lower. Among the states within 0.1 eV of the edge, that vertical distance falls to zero.", "The remaining notes are on the crystal's structure and ground state.", "In our tests on crystals of molecules, so narrow a gap in r²SCAN+rVV10 was typically 25 to 40% narrower than HSE06's."], "on_the_method": {"known_error": "We have no test on crystals of molecules or on bands as narrow as its electrons' and holes', whose masses depend strongly on the functional, and whose real carriers often hop as small polarons."}}, "run_times": {"this_property": ["r²SCAN+rVV10 single point with band energies, 6 runs (64 atoms, 18 k-points): from 6 s (bands at 1 k-point) to 1.7 min (bands at 320 k-points) on 16 vCPUs, summing to 4.8 min.", "BoltzTraP2, band interpolation and Boltzmann transport (64 atoms, 7 bands, 279 irreducible k-points): 3 s on 4 vCPUs (Intel Xeon).", "Together these used 77 vCPU-minutes."]}}